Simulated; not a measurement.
{"formula": "Nb2AuZn", "space_group": "P2_1/m", "property": "Bader charges", "method": {"name": "r²SCAN, with Bader's analysis of the density", "program": "our DFT code", "known_error": "In our tests on over 100 crystals, our DFT code's and VASP's mean charges of an element differed by 0.01 e in the median, and by about 0.3 e at most, in perchlorates, where our DFT code's match a calculation with all the electrons."}, "notes": ["Sites are numbered by element in the order of the structure's list, and are given only where an element's atoms differ by 0.05 e or more.", "A Bader charge is not an oxidation state: in a salt it's usually smaller, and in an alloy it also counts how the atoms share the space.", "Our own script averages the atoms' charges, and gives any maximum of the density on a bond between two like atoms of a non-metal or metalloid to those atoms.", "Electrons between the atoms, as in an electride, count as an atom's unless the density has a maximum there.", "The values leave out spin–orbit coupling."], "caution": "The crystal's structure or ground state is in some doubt; see the notes after the results.", "values": {"mean_charges_e": {"Nb": 0.68, "Au": -1.15, "Zn": -0.21}, "charges_of_unlike_sites_e": {"Nb1": 0.76, "Nb2": 0.6}, "mean_basin_volumes_Å3": {"Nb": 15.7, "Au": 21.7, "Zn": 13.7}}, "structure": {"cell": {"a": 5.469, "b": 4.424, "c": 5.707, "beta": 104.5}, "sites": [["Nb", "2e", 0.1341, 0.25, 0.2228], ["Nb", "2e", 0.6286, 0.25, 0.9218], ["Au", "2e", 0.6714, 0.25, 0.4295], ["Zn", "2e", 0.1276, 0.25, 0.7455]], "relaxed_in": "r²SCAN", "starting_structure": "a calculated one from the Alexandria database"}, "ground_state": {"method": "r²SCAN", "program": "our DFT code", "energy_above_hull_meV_per_atom": 108, "magnetic_order": "antiferromagnetic", "kind_of_order_is_decided_in_this_method": false}, "notes_on_the_results": {"notes": ["The remaining notes are on the crystal's structure and ground state.", "The magnetic order is undecided, since the lowest states are too close to rank with confidence. DFT often gives a metal weak moments that the real one lacks, so this one's may not be real."]}, "run_times": {"this_property": ["Our DFT code, r²SCAN single point with Bader charges (16 atoms, 336 k-points, spin-polarised): 81 s on 16 vCPUs (Intel Xeon)."]}}